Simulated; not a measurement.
{"formula": "C3H6N8O", "space_group": "P2_1/c", "property": "spin–orbit splittings at the band edges", "method": {"name": "r²SCAN with spin–orbit coupling", "program": "dft", "known_error": "In our tests on 11 semiconductors with no atom heavier than tellurium, r²SCAN's split-off energies were typically 5% under the measured ones (in Carrier and Wei, arXiv:cond-mat/0403409), while its gaps are usually too narrow, and its spin splittings have had only one test against measurement (Sakano et al., arXiv:1205.3005)."}, "notes": ["The bands, and so the gap, were made self-consistent with spin–orbit coupling, with no atom moved.", "The crystal has an inversion, which with time reversal keeps every level twofold, so no band's spins are split.", "Coordinates of k are in the reciprocal axes of the conventional cell.", "The remaining notes are on the crystal's structure and ground state.", "In a crystal of molecules, the gap in r²SCAN+rVV10 was typically 35 to 45% narrower than by G₀W₀ in our tests."], "values": {"r²SCAN_gap_without_the_coupling_eV": 3.44, "r²SCAN_gap_with_the_coupling_eV": 3.44, "valence_top_at": "Γ", "conduction_bottom_at": "near k = (0, 0.1, 0.02)", "valence_spin_splitting_meV": 0, "valence_spin_splitting_coefficient_α_eV_Å": 0, "conduction_spin_splitting_meV": 0, "conduction_spin_splitting_coefficient_α_eV_Å": 0}, "structure": {"cell": {"a": 8.335, "b": 7.125, "c": 12.172, "beta": 113.71}, "sites": [["C", "4e", 0.0245, 0.0359, 0.137], ["C", "4e", 0.1228, 0.6592, 0.4162], ["C", "4e", 0.2584, 0.5818, 0.9735], ["H", "4e", 0.1733, 0.1868, 0.4488], ["H", "4e", 0.2988, 0.1843, 0.7402], ["H", "4e", 0.2924, 0.5549, 0.2304], ["H", "4e", 0.3999, 0.1528, 0.5051], ["H", "4e", 0.3901, 0.0476, 0.8629], ["H", "4e", 0.4858, 0.0621, 0.7651], ["O", "4e", 0.0936, 0.6524, 0.9185], ["N", "4e", 0.0132, 0.6516, 0.6334], ["N", "4e", 0.1778, 0.7101, 0.6893], ["N", "4e", 0.1905, 0.0928, 0.1935], ["N", "4e", 0.2792, 0.1013, 0.4935], ["N", "4e", 0.2834, 0.5648, 0.7254], ["N", "4e", 0.2877, 0.6177, 0.465], ["N", "4e", 0.3673, 0.0598, 0.7741], ["N", "4e", 0.3781, 0.715, 1.0028]], "relaxed_in": "r²SCAN+rVV10", "starting_structure": "a measured one from the Crystallography Open Database"}, "ground_state": {"method": "r²SCAN+rVV10", "program": "dft", "energy_above_hull_meV_per_atom": 209, "magnetic_order": "none"}, "notes_on_the_results": {"notes": ["Without the coupling, neither edge is a threefold level that lies clear of the other bands, so no split-off energy is given."]}, "run_times": {"this_property": ["r²SCAN single point, 2 runs (72 atoms): 13 s (18 k-points) and 22 s (72 k-points) on 16 vCPUs (Intel Xeon).", "r²SCAN single point with band energies, 2 runs (72 atoms, 18 k-points): 8 s (bands at 5 k-points) and 35 s (bands at 45 k-points) on 16 vCPUs (Intel Xeon).", "r²SCAN+SOC single point with band energies (72 atoms, 18 k-points, with a search for the band edges over many further k-points): 3.6 min on 16 vCPUs (Intel Xeon).", "Together these used 78 vCPU-minutes."]}}